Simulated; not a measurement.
{"formula": "LaPd5Ga2", "space_group": "Immm", "property": "relaxed structure and formation energy", "method": {"name": "r²SCAN", "program": "dft", "known_error": "On alloys and other crystals with few anions or none in our tests, it missed measured formation enthalpies by 0.05 eV per atom and volumes by 1.5% on average. Its competing phases and elements may have used any of our builds. Put on one zero, their energies agreed within 0.13 meV per atom in nine of ten, but about one magnetic run in fifty ended in another state."}, "notes": ["A learned potential took the relaxation's first steps, and DFT finished it. No distortion of lower symmetry was looked for, except any that an order of spins or orbitals brings, so the crystal may be unstable against one.", "The hull is built from a list of measured and predicted phases of these elements, in the same method. Most of those were relaxed by a learned potential and then loosely by DFT, which in a few left the potential's cell as it was.", "In our tests the cohesive energies of 22 transition metals missed by 0.4 eV per atom on average, and a compound carries its elements' errors in proportion.", "The states at the Fermi level are averaged over about 0.1 eV.", "A label such as Pd1 counts that element's sites, in the structure's order.", "The formation energy is relative to double hcp La, fcc Pd (ferromagnetic in r²SCAN, unlike the real metal; the moments lower that metal by about 10 meV per Pd atom) and α-Ga.", "Our list of phases has no other structure of this formula, so none was compared."], "values": {"formation_energy_eV_per_atom": -0.737, "energy_above_hull_meV_per_atom": 67, "cohesive_energy_eV_per_atom": 4.5, "band_gap_eV": 0.0, "states_at_fermi_level_per_eV_per_atom": 0.44, "unenhanced_sommerfeld_coefficient_mJ_per_K2_per_mol_of_atoms": 1.05, "density_g_per_cm3": 9.52, "volume_Å3_per_atom": 17.68, "magnetic_order": "none", "dimensions_of_bonding": 3, "is_polar": false, "nearest_neighbours_Å": {"Pd–Ga": 2.43, "La–Pd": 3.27}, "neighbours": {"La": "14 Pd (8 at 3.27, 2 at 3.54 and 4 at 3.84 Å), 4 Ga at 3.28 Å and 2 La at 3.97 Å", "Pd1": "2 Ga at 2.43 Å (180° apart), 8 Pd at 2.82 Å and 2 La at 3.54 Å", "Pd2": "3 Ga (1 at 2.45 and 2 at 2.61 Å), 6 Pd at 2.77 to 3.02 Å and 2 La at 3.27 Å", "Ga": "7 Pd (1 at 2.43, 2 at 2.45 and 4 at 2.61 Å) and 2 La at 3.28 Å"}, "shortest_distances_of_other_pairs_Å": {"Ga–Ga": 3.97}, "lowest_mixture_of_other_formulas": [{"formula": "LaPd4Ga", "space_group": "Cmmm", "share_of_atoms": 0.562, "formation_energy_eV_per_atom": -0.835, "structure_is_by_analogy": true}, {"formula": "LaPd6Ga4", "space_group": "P-6m2", "share_of_atoms": 0.344, "formation_energy_eV_per_atom": -0.795, "structure_is_from": "Alexandria"}, {"formula": "Pd2Ga", "space_group": "Pnma", "share_of_atoms": 0.094, "formation_energy_eV_per_atom": -0.645, "structure_is_from": "the Materials Project"}], "energy_above_that_mixture_meV_per_atom": 67}, "structure": {"cell": {"a": 3.969, "b": 7.081, "c": 10.065}, "sites": [["La", "2a", 0, 0, 0], ["Pd", "2d", 0.5, 0, 0.5], ["Pd", "8l", 0, 0.1955, 0.3562], ["Ga", "4j", 0.5, 0, 0.2589]], "relaxed_in": "r²SCAN", "before_relaxation": {"source": "a calculated one from the Alexandria database", "space_group": "Immm", "cell": {"a": 3.982, "b": 7.171, "c": 10.131}, "sites": [["La", "2a", 0, 0, 0], ["Pd", "2d", 0.5, 0, 0.5], ["Pd", "8l", 0, 0.1963, 0.3571], ["Ga", "4j", 0.5, 0, 0.2579]]}}, "notes_on_the_results": {"notes": ["No lower state came from starting with parallel or opposed spins."]}, "run_times": {"relaxation_and_ground_state": ["The learned potential PET-MAD, first guess at the structure, which DFT may not use (8 atoms): 12 s on 4 vCPUs (AMD EPYC).", "r²SCAN single point, 8 runs (8 atoms): from 8 s (72 k-points, spin-polarised) to 17 s (640 k-points) on 4 vCPUs (AMD EPYC), summing to 88 s.", "r²SCAN single point, 4 runs (16 atoms, spin-polarised, light settings): from 11 s to 16 s (both of those: 144 k-points) on 16 vCPUs (AMD EPYC), summing to 55 s.", "r²SCAN relaxation (8 atoms, 288 k-points, 4 steps): 10 s on 16 vCPUs (AMD EPYC).", "r²SCAN single point with band energies (8 atoms, 320 k-points, bands at 268 k-points): 10 s on 16 vCPUs (AMD EPYC).", "Together these used 27 vCPU-minutes."]}}